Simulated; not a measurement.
{"formula": "Cd2SiO4", "space_group": "Fddd", "property": "the elastic constants, and the bulk, shear and Young's moduli", "method": {"name": "small strains, starting from the crystal as relaxed in vdW-DF-cx", "program": "VASP 6.6.1", "run_in": "vdW-DF-cx", "as_run": ["VASP strained the relaxed crystal, in vdW-DF-cx."], "by_quantity": ["bulk modulus: vdW-DF-cx, Hill's mean"], "in_general": "The cell is strained slightly along each independent direction, its atoms are relaxed, and the elastic constants are read from the stresses, in the ground state's own method and magnetic order. The moduli are Hill's means for a dense polycrystal at 0 K. They say how a perfect crystal gives at first, and nothing of when it yields or breaks. Our DFT code, VASP or ABINIT gives the forces and stresses, and our own scripts fit the constants to them. Outside our DFT code they also relax the atoms, and they correct VASP's stress for its cutoff."}, "notes": ["VASP strained the relaxed crystal, in vdW-DF-cx."], "structure": {"origin_choice": 2, "cell": {"a": 6.011, "b": 9.8, "c": 11.882}, "sites": [["Cd", "16f", 0.125, 0.4415, 0.125], ["Si", "8a", 0.125, 0.125, 0.125], ["O", "32h", 0.0308, 0.2695, 0.4495]], "relaxed_in": "vdW-DF-cx", "starting_structure": "a calculated one from the Materials Project"}, "values": {"bulk_modulus_in_GPa": 124, "shear_modulus_in_GPa": 42, "Young's_modulus_in_GPa": 112}, "notes_on_the_results": {"notes": ["Elastic constants in GPa (atoms relaxed under strains of about 1%, x along a and y in the plane of a and b): C₁₁ = 187, C₁₂ = 68.1, C₁₃ = 132, C₂₂ = 156, C₂₃ = 80.3, C₃₃ = 273, C₄₄ = 21.0, C₅₅ = 52.6, C₆₆ = 39.4.", "A polycrystal, by Hill's mean: bulk modulus 124 GPa, shear modulus 41.6 GPa, Young's modulus 112 GPa, Poisson's ratio 0.35."]}, "run_times": {"this_calculation": ["The learned potential PET-OMat, finite-difference Hessian to precondition DFT's relaxation, 7 runs (14 atoms): 9 to 10 s each on 4 vCPUs, summing to 64 s.", "VASP, vdW-DF-cx relaxation in a fixed cell for the elastic constants, 7 runs (14 atoms, 5×5×5 k-mesh): from 2.0 min (2 steps) to 4.8 min (3 steps) on 16 vCPUs, summing to 26 min.", "Together these used 7.0 vCPU-hours."]}}